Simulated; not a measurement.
{"formula": "SrCa8As6", "space_group": "R-3", "property": "point defect", "of": {"defect": "Mn on Ca's site", "site": ["Ca", "18f", 0.0006, 0.335, 0.7816]}, "method": {"name": "r²SCAN+rVV10 supercell at one k-point, searched from several starting structures in PBEsol, corrected for its size, and set against HSE06's band edges", "program": "VASP 6.6.1, with our DFT code for the band edges and the permittivity, and pydefect 0.10.1 for the correction", "known_error": "Twenty-nine levels of Ti to Cu, nearly all in tetrahedral semiconductors, were 0.2 eV from measured ones on average, but both in gaps of over 3.5 eV were 0.8 too high; formation energies were 0.5 eV off for Schottky and Frenkel pairs, nearly all in halides, and a like calculation of neutral oxygen vacancies was 0.8 eV off."}, "notes": ["The remaining notes are on the crystal's structure and ground state.", "The gap in r²SCAN+rVV10 is typically 20 to 30% too narrow, by our tests."], "caution": "Some of these results are doubtful; see the notes after them.", "values": {"host_band_gap_eV": 2.05, "stable_charges": [0, -1], "further_charges_may_be_stable": true, "transition_levels": [{"charges": "0/-1", "above_valence_band_eV": 2.0, "below_conduction_band_eV": 0.04}], "formation_energy_with_fermi_level_at_valence_band_top_eV": {"+3": 1.1, "+2": 0.83, "+1": 0.62, "0": 0.58, "-1": 2.59}, "formation_energy_with_fermi_level_in_mid_gap_eV": 0.58, "growth_for_these_energies": {"favours_the_defect": "most", "chemical_potentials_from_elements_at_0_K_eV": {"Mn": 0.0, "Ca": -1.05}, "in_equilibrium_with": ["the phases into which the crystal would decompose, in its place", "solid Ca₃As₂ from our own calculations", "solid Ca₂MnAs₂ from our own calculations"]}, "unpaired_electrons": {"0": 5, "-1": 4}}, "structure": {"cell": {"a": 8.282, "c": 21.805}, "sites": [["Sr", "3a", 0, 0, 0], ["Ca", "6c", 0, 0, 0.333], ["Ca", "18f", 0.0006, 0.335, 0.7816], ["As", "18f", 0.0008, 0.3375, 0.9224]], "relaxed_in": "r²SCAN+rVV10", "starting_structure": "a calculated one from the Alexandria database"}, "ground_state": {"method": "r²SCAN+rVV10", "program": "our DFT code", "energy_above_hull_meV_per_atom": 20, "magnetic_order": "none"}, "notes_on_the_results": {"notes": ["Charges from +3 to −1 were calculated, in a supercell of 60 atoms whose images lie 12.0 Å apart. There, at one mean-value k-point, away from Γ, VASP relaxed 32 defect structures with PBEsol, and then, with r²SCAN+rVV10, the best at each charge that the defect held. A relaxation stops, often at its first step in the second functional, once it is predicted to gain under 4 meV more in the first or 8 meV in the second, and that gain is counted. One that runs out of steps may have up to 50 meV left. The size correction (after Kumagai and Oba) uses a static permittivity of 12.7 to 16.7 by axis. Of two sites it is on the one that is lowest in PBEsol at a charge of +3. Its other charges were started only there, and on another site its levels may differ.", "Aligned by the mean electrostatic potential, HSE06's valence-band top lies 0.16 eV below r²SCAN+rVV10's, and its conduction-band bottom 0.19 eV above r²SCAN+rVV10's, whose gap is 1.69 eV with the supercell's settings. Unless it is said below, a deep level stays put while those edges move, so its depth changes by that edge's shift.", "No positive state was found to be stable in the gap (though the crossing (+1/0) lies only 0.04 eV inside the valence band).", "At a charge of 0, with five unpaired electrons and 98% of the atoms' spin on one Mn, it has 4 As at 2.68 to 2.82 Å, where Ca had 4 As at 2.86 to 3.07 Å. At a charge of −1, with four unpaired electrons and 95% of the atoms' spin on one Mn, it has 3 As at 2.57 Å, where Ca had 4 As at 2.86 to 3.07 Å (of which 1 As is now 4.43 Å away), and lies 0.5 Å off the site, and one As atom has moved 0.8 Å away from the defect's site.", "These energies put the crystal 20 meV per atom above its competing phases of other formulas, which is within the functional's error, so it is taken as level with them, which narrows the chemical potentials' range or fixes them.", "Where Mn has a partly filled d or f shell, its levels are less sure, since r²SCAN misplaces such a shell. At a charge of +1 the defect misses being stable only because an empty level with a wide orbital is taken to move with the valence-band top. If that level is really the defect's own, the defect may turn positive in the gap after all.", "Elemental Mn is taken as antiferromagnetic, body-centred cubic δ-Mn. That came out below α-Mn, the real form at room temperature, in the collinear magnetic orders that we calculated.", "At a charge of +2 and +1, where it isn't stable, the last carriers may be the band's own, which only so small a cell holds near the defect. The level (0/−1) lies inside r²SCAN's own conduction band, and would leave the gap if it moved with that edge to HSE06's. The level (0/−1) lies so near the conduction-band bottom that the charge −1 may not be stable. Only the nearest neighbours are listed, so longer bonds may be left out."]}, "run_times": {"this_property": ["Our DFT code, r²SCAN single point, 2 runs (15 atoms): 11 s (3×3×3 k-mesh) and 18 s (98 k-points) on 4 vCPUs (AMD EPYC).", "Our DFT code, r²SCAN single point with band energies, 2 runs (15 atoms, 3×3×3 k-mesh): 10 s (bands at 31 k-points) and 11 s (bands at 44 k-points) on 16 vCPUs (AMD EPYC).", "Our DFT code, r²SCAN single point with band energies (15 atoms, 3×3×3 k-mesh, bands at 7 k-points): 15 s on 4 vCPUs (AMD EPYC).", "Our DFT code, HSE06 single point with band energies (15 atoms, 3×3×3 k-mesh, bands at 4 k-points): 1.8 min on 16 vCPUs (AMD EPYC).", "Our DFT code, r²SCAN single point with band energies (15 atoms, 4×4×4 k-mesh, bands at 4 k-points): 9 s on 4 vCPUs (AMD EPYC).", "Our DFT code, r²SCAN DFPT Γ-point phonons, permittivity and Born charges with their ground state (15 atoms, 50 k-points, further k-points of its own for the field's response): 70 s on 16 vCPUs (Intel Xeon).", "pydefect, finite-size charge corrections, 30 runs: 2 to 3 s each on 4 vCPUs, summing to 61 s.", "Its runs, timed or not, include those on the perfect crystal, and any on an element, but not those behind its hull of competing phases."]}}